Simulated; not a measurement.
{"formula": "Sr4GeN4", "space_group": "P2_1/c", "property": "elastic stiffness", "method": {"name": "r²SCAN, from the stresses under strains of about 1% with the atoms relaxed, at 0 K", "program": "dft", "known_error": "In our tests of r²SCAN on semiconductors and insulators without moments, the bulk modulus was typically 6% from the measured one (167 crystals), and the shear modulus 4%, mostly too high (57)."}, "notes": ["The constants are the independent ones, in Voigt's notation, with x along a and y in the plane of a and b.", "The first three moduli are a polycrystal's, as Hill's means of Reuss's and Voigt's bounds, and they give the sound speeds and the Debye temperature. The hydrostatic bulk modulus is a single crystal's, in the limit of zero pressure. The minimum conductivity is Cahill's estimate of what vibrations alone would carry in the same solid fully disordered, at high temperature, and isn't the crystal's.", "An elastically stable crystal can still have unstable vibrations.", "The remaining notes are on the crystal's structure and ground state.", "The gap in r²SCAN is typically 20 to 30% too narrow, by our tests."], "caution": "The crystal's structure or ground state is in some doubt; see the notes after the results.", "structure": {"cell": {"a": 9.773, "b": 6.408, "c": 11.683, "beta": 115.85}, "sites": [["Sr", "4e", 0.044, 0.081, 0.3753], ["Sr", "4e", 0.1548, 0.0792, 0.151], ["Sr", "4e", 0.3547, 0.6489, 0.2291], ["Sr", "4e", 0.4198, 0.2445, 0.4568], ["Ge", "4e", 0.2314, 0.6468, 0.4483], ["N", "4e", 0.0934, 0.7469, 0.511], ["N", "4e", 0.1644, 0.0708, 0.824], ["N", "4e", 0.2987, 0.6211, 0.884], ["N", "4e", 0.3979, 0.5299, 0.6047]], "relaxed_in": "r²SCAN", "starting_structure": "a calculated one from the Open Quantum Materials Database"}, "values": {"bulk_modulus_GPa": 71.1, "shear_modulus_GPa": 33.7, "young_modulus_GPa": 87.3, "poisson_ratio": 0.3, "elastically_stable": true, "elastic_constants_GPa": {"C11": 133, "C12": 52.7, "C13": 59.4, "C22": 133, "C23": 26.3, "C33": 112, "C44": 19.9, "C55": 46.0, "C66": 43.8, "C15": 2.1, "C25": 9.5, "C35": 5.9, "C46": 13.5}, "density_g_per_cm3": 4.83, "hydrostatic_bulk_modulus_GPa": 69.6, "bulk_modulus_bounds_GPa": [69.6, 72.7], "shear_modulus_bounds_GPa": [29.5, 37.9], "universal_anisotropy_index": 1.5, "bulk_over_shear_modulus": 2.11, "young_moduli_along_x_y_z_GPa": [89.2, 111, 84.4], "linear_compressibilities_along_x_y_z_per_TPa": [2.54, 5.38, 6.46], "longitudinal_sound_speed_km_per_s": 4.9, "transverse_sound_speed_km_per_s": 2.64, "mean_sound_speed_km_per_s": 2.95, "debye_temperature_K": 333, "minimum_lattice_thermal_conductivity_W_per_m_K": 0.82}, "ground_state": {"method": "r²SCAN", "program": "dft", "energy_above_hull_meV_per_atom": 0, "magnetic_order": "none"}, "notes_on_the_results": {"notes": ["The remaining notes are on the crystal's structure and ground state.", "Learned potentials relaxed some other structures of this formula and put them higher, and DFT didn't calculate them, so one may still be lower."]}, "run_times": {"this_property": ["r²SCAN relaxation in a fixed cell for the elastic constants, 9 runs (36 atoms, 36 k-points): from 38 s to 1.8 min (both of those: 5 steps) on 16 vCPUs, summing to 10 min."]}}